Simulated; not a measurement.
{"title": "Diffusion of Al through Ti₃SiC₂, by Si vacancies", "series": ["Al in conducting carbides, on a non-metal's site", "Guests in Ti₃SiC₂, on the Si site"], "method": "Plane-wave PAW DFT in our DFT code, in a neutral periodic cell of the ideal crystal, of fixed size, at 0 K, with no zero-point energy or spin–orbit coupling. The learned potential PET-OMat-S 1.0 proposed starting structures, and gives none of the values. r²SCAN relaxed them with quicker settings: a 2×2×2 k-mesh, a smearing of 0.2 eV, coarser grids, larger cores for a host's late metals, and plane waves that fade out around 390 eV. r²SCAN's energies are single points at those structures, on a 6×6×4 mesh (interpolated from a coarser one) with that cutoff at 390 eV and a search for lower electronic and magnetic states, and are extrapolated from a smearing of 0.1 eV to none. PBEsol, RPBE and optB86b-vdW gave single points on the coarse mesh, with spin only where r²SCAN has moments and with those structures stretched to each one's own lattice, and take r²SCAN's correction for the mesh. ", "search": "The potential found 6 forms and tried 29 paths between them. r²SCAN then made 5 relaxations, screened the saddles that could matter by single points, and made 3 climbing-image elastic bands, from bent starts. No saddle's vibrations were calculated. The search allows one vacancy, within 6.1 Å of the guest, and at most one host atom on a wrong site, so it leaves out clusters of vacancies. This is diffusion through the perfect lattice, while in a real film grain boundaries are often much faster.", "definitions": "The migration barrier is the highest saddle of the lowest path found on which the guest can travel without end, over the defect's lowest form. The pair has to travel as a whole, so the vacancy must also get round the guest, or leave it and come back. A binding energy is positive where the two attract. The activation energies are the highest saddle over the lone guest on its site, with and without the cost of making the vacancy, and hold at low temperature while few guests are paired. But where a vacancy costs less than the binding energy, most guests on these sites are paired in equilibrium, so the one with equilibrium vacancies counts from the pair, and equals the migration barrier. Clusters aren't allowed for. A guest that prefers another sort of site has to pay that difference too. A removed host atom joins its own pure element (hexagonal close-packed Ti; diamond-cubic Si; diamond), so energies for different sites aren't for one equilibrium. A relaxation volume is by how much the defect would swell the crystal at a fixed shape (which the bulk modulus also assumes), and directions are on the conventional cell's three axes.", "known_errors": "Against measurements, the main method's activation energies with equilibrium vacancies, taken at a pure element's chemical potential or midway between the two and not at these records' narrower limits, were 51% off on average (2.25 eV, and at worst 101% too high, for Mo in MoSi₂) for 10 cases in TiC, ZrC, NbC, NiAl, MoSi₂, TiSi₂, CoSi₂ and TiN, and 9 were too high. That misses our mark for the values. The other functionals erred alike. The cell's size and the search's limits explain a part. The rest, which wasn't tested, is probably that real samples are off stoichiometry, and diffuse by clusters of defects or along boundaries. So diffusion in a real film may be many decades faster. The barrier wasn't checked apart from the other terms. In tests, a final mesh 1.6 times as dense moved 9 barriers by 0.01 eV on average (0.4% of their size, and 0.03 eV at most), and 21 vacancies' formation energies by 0.03 eV on average (1.4% of their size, and 0.13 eV at most). Cells of twice the size moved 14 barriers by 0.09 eV on average (3.0% of their size, and 0.39 eV at most), and 12 vacancies' formation energies by 0.07 eV on average (2.3% of their size, and 0.29 eV at most). VASP in our DFT code's place moved 7 barriers by 0.01 eV on average (0.3% of their size, and 0.02 eV at most), and 4 vacancies' formation energies by 0.01 eV on average (0.3% of their size, and 0.02 eV at most). The search can miss a lower path or form. Of 53 routes that a test searched again, twice as hard and with other potentials, 4 ended with a saddle or a resting form over 0.1 eV lower, and 2 with one that much higher, by up to 23% of the barrier. Binding energies are less sure in proportion. The denser mesh moved 7 of them by 0.03 eV on average (9% of their size, and 0.06 eV at most), and the larger cells moved 10 by 0.04 eV (10%, and 0.14 eV at most).", "host": {"name": "Ti₃SiC₂", "structure": "layered MAX phase", "space_group": "P6_3/mmc (194)", "r²SCAN lattice constants, Å": [3.067, 3.067, 17.681], "r²SCAN bulk modulus, GPa": 193, "supercell": "192 sites, at least 12.27 Å from their images", "formation energy, eV per atom": {"r²SCAN": -0.97, "PBEsol": -0.93, "RPBE": -0.86, "optB86b-vdW": -0.93}, "r²SCAN mean Bader charges, e": {"Ti": 1.62, "Si": -1.04, "C": -1.92}}, "values": {"migration barrier, eV": {"r²SCAN": 1.03, "PBEsol": 1.06, "RPBE": 1.0, "optB86b-vdW": 0.99}, "vacancy's formation energy, eV": {"against pure Si": {"r²SCAN": 2.04, "PBEsol": 2.48, "RPBE": 1.96, "optB86b-vdW": 2.3}}, "activation energy with equilibrium vacancies, eV": {"against pure Si": {"r²SCAN": 3.1, "PBEsol": 3.55, "RPBE": 2.97, "optB86b-vdW": 3.32}}, "binding energy of the lowest pair, eV": {"r²SCAN": -0.02, "PBEsol": -0.01, "RPBE": -0.01, "optB86b-vdW": -0.03}, "activation energy at a fixed concentration of vacancies, eV": {"r²SCAN": 1.06, "PBEsol": 1.07, "RPBE": 1.01, "optB86b-vdW": 1.02}, "r²SCAN binding energy of a pair 5.31 Å apart, eV": -0.02, "the path's highest hop that moves the guest": {"in which": "the guest moves 3.05 Å", "its top over the lowest pair, eV": {"r²SCAN": 1.03, "PBEsol": 1.06, "RPBE": 1.0, "optB86b-vdW": 0.99}}, "directions": "That barrier is for travel within the (0 0 1) plane or any equivalent. No way in all three dimensions was established. A vacancy that goes further than 6.1 Å from the guest wasn't tried, and might open more directions at that barrier.", "agreement": "r²SCAN, PBEsol, RPBE and optB86b-vdW put the migration barrier from 0.99 to 1.06 eV, a spread of 7% of r²SCAN's value."}, "rates": {"about": "Each is log₁₀ of a rate in s⁻¹, as ν exp(−E/kT) with that functional's energy. ν is 4.2 THz, the frequency in a sine-shaped well of the limiting hop's r²SCAN height, length and mass. That leaves out the entropy and the number of equivalent hops, which can add two or more decades, and an error of 0.1 eV is 0.75 decades at 400 °C.", "one pair's passages over the highest saddle": {"100 °C": {"r²SCAN": -1.3, "PBEsol": -1.7, "RPBE": -0.8, "optB86b-vdW": -0.8}, "400 °C": {"r²SCAN": 4.9, "PBEsol": 4.7, "RPBE": 5.2, "optB86b-vdW": 5.2}, "800 °C": {"r²SCAN": 7.8, "PBEsol": 7.7, "RPBE": 7.9, "optB86b-vdW": 8.0}}}, "the lowest form, in r²SCAN": {"form": "The guest is on a site of Si, 0.0 Å from its centre. Empty site: Si (5.3 Å from the guest).", "guest's nearest atoms' distances, Å": {"Ti": [2.74, 2.74, 2.74, 2.74, 2.74, 2.74], "Si": [2.94, 2.94, 2.99, 3.0, 3.01, 3.01]}, "guest's Bader charge, e": -0.26, "guest's Bader volume, Å³": 17.1, "guest's moment, μB": 0.0, "relaxation volume, Å³": 3.4, "atoms around the guest (x y z from it, Å)": "Ti -1.53 0.89 2.08; Ti -1.53 0.90 -2.08; Ti 1.54 0.89 2.08; Ti 0.01 -1.78 2.08; Ti 0.01 -1.77 -2.09; Ti 1.54 0.89 -2.08; Si -2.94 -0.06 0.00; Si -1.52 -2.52 0.00; Si 1.47 -2.61 0.00; Si -1.53 2.58 0.00; Si 3.01 0.01 0.00; Si 1.52 2.60 0.00"}, "the highest saddle, in r²SCAN": {"on a hop in which": "the guest moves 3.05 Å", "guest's nearest atoms' distances, Å": {"Si": [2.48, 2.75], "Ti": [2.54, 2.55, 2.9, 2.9, 2.9, 2.91]}, "guest's Bader charge, e": -0.08, "guest's Bader volume, Å³": 19.7, "guest's moment, μB": 0.04, "relaxation volume, Å³": 5.6, "atoms around the guest (x y z from it, Å)": "Si 2.15 1.23 0.00; Ti -1.10 -0.64 -2.20; Ti -1.10 -0.64 2.21; Si -2.39 -1.37 0.00; Ti 0.48 2.01 -2.04; Ti 1.98 -0.59 -2.04; Ti 0.48 2.00 2.04; Ti 1.98 -0.59 2.04; C 0.47 0.27 -3.21; C 0.47 0.27 3.21"}, "path": {"about": "Energies here are r²SCAN's with the quicker settings, over form A, which is the lowest with the final ones. These hops can be repeated without end, and each round advances the guest by 2.66 Å along [1 -1 0] on average.", "forms": {"A": {"energy, eV": 0.0, "form": "The guest is on a site of Si, 0.0 Å from its centre. Empty site: Si (5.3 Å from the guest)."}, "B": {"energy, eV": 0.12, "form": "The guest is on a site of Si, 0.04 Å from its centre. Empty site: Si (3.1 Å from the guest)."}}, "hops": [{"from": "A", "to": "B", "in which": "an atom of Si moves 3.02 Å", "top, eV": 0.75}, {"from": "B", "to": "B", "in which": "the guest moves 3.05 Å", "top, eV": 1.03}, {"from": "B", "to": "B", "in which": "an atom of Si moves 2.82 Å", "top, eV": 0.67}, {"from": "B", "to": "A", "in which": "an atom of Si moves 3.02 Å", "top, eV": 0.75}]}, "run_times": ["r²SCAN relaxation of the perfect supercell, in our DFT code (192 atoms): 189 s on 16 vCPUs (AMD EPYC).", "r²SCAN single points at the full cutoff, on the fine mesh with a search for lower electronic states, and on the coarse mesh, in our DFT code, 7 runs (191 to 192 atoms): 672 to 1,955 s each on 32 vCPUs (AMD EPYC, Intel Xeon).", "single points in PBEsol, RPBE, optB86b-vdW, in our DFT code, 4 runs (191 to 192 atoms): 349 to 7,674 s each on 8 vCPUs (AMD EPYC, Intel Xeon).", "relaxations of a reference crystal or molecule in each functional, in our DFT code, 10 runs (1 to 12 atoms): 4 to 38 s each on 8 vCPUs (AMD EPYC, Intel Xeon).", "a search for forms and paths with the learned potential PET-OMat-S 1.0, which only proposes structures (191 atoms): 1,388 s on 8 vCPUs (AMD EPYC).", "a stretch of the search for the lowest path, which is many r²SCAN relaxations and elastic bands, in our DFT code, 2 runs (191 atoms): 1,603 to 3,014 s each on 16 vCPUs (AMD EPYC, Intel Xeon).", "single points in HSE06, in our DFT code (191 atoms): 7,823 s on 32 vCPUs (AMD EPYC 9755).", "a search for single sites' forms with the learned potential PET-OMat-S 1.0, which only proposes structures, 2 runs (191 to 192 atoms): 112 to 1,335 s each on 4 vCPUs (AMD EPYC).", "r²SCAN relaxations of one site, in our DFT code, 2 runs (191 to 192 atoms): 210 to 299 s each on 8 vCPUs (AMD EPYC)."]}